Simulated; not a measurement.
{"formula": "Zr2PI2", "space_group": "P-3m1", "property": "plasma frequency and Fermi velocity", "method": {"name": "r²SCAN+rVV10", "program": "The DFT code and BoltzTraP2 26.3.1", "known_error": "In our tests on 28 metals, its plasma frequencies missed the measured ones by 13% in the median and were mostly too high, most of all in the magnets Fe and FeSn, at 1.7 and 2.6 times the measured."}, "notes": ["BoltzTraP2 interpolated the bands from 456 irreducible k-points. The sums over the Fermi surface are at 300 K, without spin–orbit coupling. The plasma frequency is Drude's, unscreened. All electrons are taken to have one mean free path λ, which isn't calculated. Correlations that make electrons heavier are left out."], "structure": {"cell": {"a": 3.917, "c": 10.016}, "sites": [["Zr", "2d", "1/3", "2/3", 0.123], ["P", "1a", 0, 0, 0], ["I", "2d", "1/3", "2/3", 0.674]], "relaxed_in": "r²SCAN+rVV10", "starting_structure": "a calculated one from the Open Quantum Materials Database"}, "values": {"plasma_frequency_eV": 3.46, "rms_fermi_velocity_1e5_m_per_s": 7.12, "resistivity_times_mean_free_path_1e-16_ohm_m2": 29.5, "lowest_plasma_frequency_eV": 0.54, "highest_plasma_frequency_eV": 4.21, "resistivity_times_mean_free_path_along_best_axis_1e-16_ohm_m2": 19.9, "resistivity_times_mean_free_path_along_worst_axis_1e-16_ohm_m2": null}, "ground_state": {"method": "r²SCAN+rVV10", "program": "dft", "energy_above_hull_meV_per_atom": 0, "magnetic_order": "none"}, "notes_on_the_results": {"notes": ["The plasma frequency is 4.21 eV in the ab plane and 0.54 along c, with a root mean square of 3.46. On their own k-mesh, these sums have 0.24 states per eV and atom at the Fermi level.", "The resistivity times λ is 19.9 × 10⁻¹⁶ Ω m² in the ab plane and 1200 along c, with a harmonic mean of 29.5. A product of over 999 isn't given as a value, since it is only rough, and the k-mesh's noise can make it far too low."]}, "run_times": {"this_property": ["r²SCAN+rVV10 single point with band energies (5 atoms, 400 k-points, bands at 69 k-points): 6 s on 4 vCPUs (AMD EPYC).", "r²SCAN+rVV10 single point with band energies, 4 runs (5 atoms, 400 k-points): from 4 s to 11 s (both of those: bands at 320 k-points) on 16 vCPUs, summing to 32 s.", "BoltzTraP2, band interpolation and Boltzmann transport, 3 runs (5 atoms, 3 bands): from 3 s (69 irreducible k-points) to 3 s (456 irreducible k-points) on 4 vCPUs (AMD EPYC), summing to 9 s.", "Together these used 9.5 vCPU-minutes."]}}